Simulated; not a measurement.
{"formula": "Ba2Cu2AlF11", "space_group": "P3_2", "property": "band gap and magnetic moments under pressure", "method": {"name": "r²SCAN, from cells of slightly less and more volume with the shape and atoms relaxed, at 0 K", "program": "dft", "known_error": "In our tests of r²SCAN on nine mostly stiff crystals without moments, the gap's dE/d ln V was on average 1.0 eV from the measured one and its dE/dP 7 meV per GPa, though a soft crystal's error per GPa can be many times that, and those tests say nothing of a magnet's slopes."}, "notes": ["The remaining notes are on the crystal's structure and ground state.", "r²SCAN can choose the wrong magnetic order, or give one to a crystal that really has none."], "caution": "Some of these results are doubtful; see the notes after them.", "values": {"gap_slope_with_pressure_meV_per_GPa": -6.9, "gap_slope_with_log_volume_eV": 0.43, "least_direct_gap_slope_with_log_volume_eV": 0.42, "log_moment_slope_with_log_volume": 0.01, "hydrostatic_bulk_modulus_GPa": 61.7}, "structure": {"cell": {"a": 7.307, "c": 14.062}, "sites": [["Ba", "3a", 0.0103, 0.1703, 0], ["Ba", "3a", 0.5244, 0.205, 0.8014], ["Cu", "3a", 0.103, 0.4598, 0.7465], ["Cu", "3a", 0.329, 0.3146, 0.5781], ["Al", "3a", 0.162, 0.5042, 0.2643], ["F", "3a", 0.0031, 0.248, 0.3183], ["F", "3a", 0.0382, 0.3998, 0.1533], ["F", "3a", 0.0448, 0.1754, 0.5401], ["F", "3a", 0.0726, 0.7411, 0.0428], ["F", "3a", 0.0779, 0.6247, 0.582], ["F", "3a", 0.2247, 0.5447, 0.8931], ["F", "3a", 0.262, 0.5965, 0.3854], ["F", "3a", 0.3014, 0.1128, 0.1165], ["F", "3a", 0.4233, 0.3487, 0.4456], ["F", "3a", 0.431, 0.3875, 0.9586], ["F", "3a", 0.5775, 0.188, 0.2863]], "relaxed_in": "r²SCAN", "starting_structure": "a calculated one from the Materials Project"}, "ground_state": {"method": "r²SCAN", "program": "dft", "energy_above_hull_meV_per_atom": 0, "band_gap_eV": 1.82, "magnetic_order": "ferrimagnetic"}, "notes_on_the_results": {"notes": ["With 2% less and more volume (steps of 0.02 in ln V), and the shape and atoms relaxed, in the same magnetic order, the pressure changes by +1.30 and −1.17 GPa, which is a bulk modulus of 61.7 GPa. Each 1% of volume changes a by 0.26% and c by 0.49%.", "The r²SCAN gap changes by −9 meV when squeezed and by +8 meV when stretched, so dE/d ln V is 0.43 eV and dE/dP is −6.9 meV per GPa.", "The gap stays direct, so the least direct gap has nearly the same slope.", "The integral of the spin density's size, which is 0.13 μB per atom, changes by −0.02% when squeezed and by +0.02% when stretched, so d ln m/d ln V is 0.01.", "A slope of under 1 eV in the volume is within the method's error, so even its sign is unsure.", "The remaining notes are on the crystal's structure and ground state.", "Its opposed Cu moments are equal, as in an antiferromagnet, and it counts as ferrimagnetic only because no symmetry relates their sites.", "Without a U, the gap in r²SCAN of a compound with moments on an open d shell can be several times too narrow."]}, "run_times": {"this_property": ["r²SCAN relaxation in a fixed cell, 9 runs (48 atoms, 75 k-points, spin-polarised): from 5.9 min (3 steps) to 11 min (7 steps) on 16 vCPUs (AMD EPYC), summing to 79 min.", "r²SCAN single point with band energies, 3 runs (48 atoms, 75 k-points, bands at 40 k-points, spin-polarised): 3.4 to 4.4 min each on 16 vCPUs (AMD EPYC), summing to 11 min.", "Together these used 24 vCPU-hours."]}}